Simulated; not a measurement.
{"formula": "NaBO2", "space_group": "R-3c", "property": "relaxed structure and ground state", "method": {"name": "BLYP", "program": "dft", "in_general": "The crystal is relaxed with density functional theory in a plane-wave PAW code, using BLYP, a GGA functional, with spin. DFT starts from a learned potential's guess (PET-MAD or PET-OMat) where that lies near the starting structure, and from the starting structure too where the guess goes far. A few collinear magnetic orders are tried wherever a moment survives, and the relaxation keeps the starting symmetry unless such an order lowers it. All this is at 0 K, for perfectly ordered crystals, without zero-point energy, spin–orbit coupling, a Hubbard U or long-range dispersion forces."}, "structure": {"cell": {"a": 12.019, "c": 6.731}, "sites": [["Na", "18e", 0.434, 0, 0.25], ["B", "18e", 0.121, 0, 0.25], ["O", "18e", 0.2306, 0, 0.25], ["O", "18e", 0.8839, 0, 0.25]], "relaxed_in": "BLYP", "starting_structure": "a calculated one from the Materials Project", "before_relaxation": {"space_group": "R-3c", "cell": {"a": 11.839, "c": 6.311}, "sites": [["Na", "18e", 0.4368, 0, 0.25], ["B", "18e", 0.1218, 0, 0.25], ["O", "18e", 0.2323, 0, 0.25], ["O", "18e", 0.8832, 0, 0.25]]}}, "values": {"volume_Å3_per_atom": 11.7, "density_g_per_cm3": 2.34, "formation_energy_eV_per_atom": -2.394, "band_gap_eV": 4.06, "least_direct_gap_eV": 4.06, "magnetic_order": "none"}, "notes_on_the_results": {"notes": ["Relaxed NaBO₂: space group R-3c, 24 atoms in the primitive cell, 11.70 Å³ per atom, 2.34 g/cm³", "Neighbours: Na has 7 O at 2.44 to 2.67 Å. B has 3 O (1 at 1.32 and 2 at 1.43 Å). O1 has 1 B at 1.32 Å and 5 Na (1 at 2.44, 2 at 2.56 and 2 at 2.67 Å). O2 has 2 B at 1.43 Å (124° apart) and 2 Na at 2.53 Å. The shortest Na–B distance is 2.91 Å and Na–Na 3.07 Å.", "Formation energy: −2.394 eV per atom, from bcc Na (space group Im-3m), α-rhombohedral B (space group R-3m) and O₂ molecules.", "Magnetism: no moments survive from a start with parallel spins.", "Band gap (BLYP): 4.06 eV, direct, at Γ."]}, "run_times": {"this_calculation": ["The learned potential PET-MAD, first guess at the structure, which DFT may not use (24 atoms): 12 s on 4 vCPUs (Intel Xeon).", "BLYP single point, 2 runs (24 atoms): 7 s (54 k-points, spin-polarised) and 8 s (135 k-points) on 4 vCPUs (AMD EPYC).", "BLYP relaxation (24 atoms, 54 k-points, 8 steps): 10 s on 4 vCPUs (AMD EPYC).", "BLYP single point with band energies, 2 runs (24 atoms, 32 k-points): 5 s (bands at 3 k-points) and 8 s (bands at 32 k-points) on 4 vCPUs (AMD EPYC).", "Together these used 3.3 vCPU-minutes."]}}